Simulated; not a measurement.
{"formula": "MnAg3Au12", "space_group": "P4/mmm", "property": "Mössbauer parameters", "of": {"nucleus": "197Au"}, "method": {"name": "r²SCAN", "program": "dft", "known_error": "Those of linear gold(I) were 11 to 38% too small, and those of square-planar gold(III) up to 1.9 mm/s off, most of all where the measured one is near zero. These runs use the DFT code's usual PAW data, as the ground state did."}, "notes": ["The hyperfine field rests on the calculated magnetic order, leaves out its orbital and dipolar parts, which can be as large, and isn't given as a value. It has hardly been tested at this nucleus, and may be several times off.", "Spin–orbit coupling is left out, which can move the gradients at and beside Au. In our tests it moved some heavy elements' by next to nothing, and Bi's in Bi₂Se₃ by over half.", "The gradients are those of the magnetic state, whose order, uneven filling of the orbitals or slight distortion can give a site a gradient or an asymmetry that the structure's symmetry forbids.", "A range runs over a site's atoms, which the magnetic state makes differ.", "The remaining notes are on the crystal's structure and ground state.", "r²SCAN can give a metal moments that are too large, or that the real one lacks, and can choose the wrong order."], "caution": "Some of these results are doubtful; see the notes after them.", "values": {"sites": {"Au1": {"isomer_shift_mm_per_s": null, "quadrupole_splitting_mm_per_s": -0.7, "Vzz_1e21_V_per_m2": -6.59, "asymmetry": 0.15, "Vzz_axis": "along c", "contact_hyperfine_field_T": null}, "Au2": {"isomer_shift_mm_per_s": null, "quadrupole_splitting_mm_per_s": -0.42, "Vzz_1e21_V_per_m2": -4.0, "asymmetry": 0.1, "Vzz_axis": "along c", "contact_hyperfine_field_T": null}, "Au3": {"isomer_shift_mm_per_s": null, "quadrupole_splitting_mm_per_s": -0.35, "Vzz_1e21_V_per_m2": -3.27, "asymmetry": 0.3, "Vzz_axis": "along c", "contact_hyperfine_field_T": null}, "Au4": {"isomer_shift_mm_per_s": null, "quadrupole_splitting_mm_per_s": {"from": -0.64, "to": -0.6}, "Vzz_1e21_V_per_m2": {"from": -5.97, "to": -5.68}, "asymmetry": {"from": 0.01, "to": 0.16}, "Vzz_axis": "at right angles to c", "contact_hyperfine_field_T": null}, "Au5": {"isomer_shift_mm_per_s": null, "quadrupole_splitting_mm_per_s": {"from": -0.48, "to": -0.45}, "Vzz_1e21_V_per_m2": {"from": -4.47, "to": -4.22}, "asymmetry": {"from": 0.04, "to": 0.2}, "Vzz_axis": "at right angles to c", "contact_hyperfine_field_T": null}}}, "structure": {"cell": {"a": 4.114, "c": 16.389}, "sites": [["Mn", "1a", 0, 0, 0], ["Ag", "1b", 0, 0, 0.5], ["Ag", "2g", 0, 0, 0.2491], ["Au", "1c", 0.5, 0.5, 0], ["Au", "1d", 0.5, 0.5, 0.5], ["Au", "2h", 0.5, 0.5, 0.2483], ["Au", "4i", 0, 0.5, 0.1217], ["Au", "4i", 0, 0.5, 0.3743]], "relaxed_in": "r²SCAN", "starting_structure": "a calculated one from the Alexandria database"}, "ground_state": {"method": "r²SCAN", "program": "dft", "energy_above_hull_meV_per_atom": 7, "magnetic_order": "antiferromagnetic"}, "notes_on_the_results": {"notes": ["The parameters are for atoms at rest. Velocities are for the γ ray of 77.3 keV. The splitting has the sign of eQVzz, for the ground level's tabulated quadrupole moment Q of +547 mb (Stone, IAEA, INDC(NDS)-0833, 2021). A site's number counts its element's sites in the structure's order.", "At Au1 the isomer shift comes out as +0.81 mm/s.", "At Au1, a coarser mesh of k-points changes the quadrupole splitting by 0.10 mm/s.", "At Au1 the calculation gives a contact hyperfine field of zero.", "At Au2 the isomer shift comes out as −0.14 mm/s.", "At Au2, a coarser mesh of k-points changes the quadrupole splitting by 0.06 mm/s.", "At Au2 the calculation gives a contact hyperfine field of zero.", "At Au3 the isomer shift comes out as −0.13 mm/s.", "At Au3, a coarser mesh of k-points changes the quadrupole splitting by 0.04 mm/s.", "At Au3 the calculation gives a contact hyperfine field of zero.", "At Au4 the isomer shift comes out as +0.54 to +0.57 mm/s.", "At Au4, a coarser mesh of k-points changes the quadrupole splitting by 0.11 mm/s.", "At Au4 the calculation gives a contact hyperfine field of size 0.0 to 53.4 T.", "At Au5 the isomer shift comes out as −0.19 to −0.14 mm/s.", "At Au5, a coarser mesh of k-points changes the quadrupole splitting by 0.10 mm/s.", "At Au5 the calculation gives a contact hyperfine field of size 0.0 to 2.1 T.", "By Löwdin's projections in the DFT code, Au1's d orbitals hold 9.74 electrons, and dxy + dx²−y² − (dxz + dyz)/2 − dz² is 0.00, with z along the axis of Vzz; Au4's d orbitals hold 9.76 electrons, and dxy + dx²−y² − (dxz + dyz)/2 − dz² is 0.00, with z along the axis of Vzz; Au5's d orbitals hold 9.79 electrons, and dxy + dx²−y² − (dxz + dyz)/2 − dz² is +0.01, with z along the axis of Vzz. These counts move charge from anions to cations, so they compare only between sites with like neighbours, and to about 0.03 electron. A positive imbalance makes Vzz more positive, but uneven p orbitals, which aren't counted, often outweigh it.", "The isomer shift is against a source in Pt, from the density at the nucleus by a straight line that is fitted to the measured shifts of 12 sites. It misses those by nearly a fifth of their range, so the shift isn't given as a value.", "The remaining notes are on the crystal's structure and ground state.", "In its magnetic order, a distortion strains the crystal by up to 0.2%, which is averaged out in the structure that is given."]}, "run_times": {"this_property": ["r²SCAN single point with electric field gradients, 3 runs (32 atoms, 210 k-points, spin-polarised): 4.7 to 7.3 min each on 16 vCPUs (Intel Xeon), summing to 19 min.", "r²SCAN search for the lowest filling of the orbitals with electric field gradients (32 atoms, 210 k-points, spin-polarised): 4.6 min on 16 vCPUs (Intel Xeon).", "r²SCAN single point with electric field gradients on a coarser k-mesh as a check (32 atoms, 96 k-points, spin-polarised): 2.6 min on 16 vCPUs (Intel Xeon).", "r²SCAN single point (32 atoms, 288 k-points, spin-polarised): 3.7 min on 16 vCPUs (AMD EPYC).", "Together these used 8.0 vCPU-hours."]}}